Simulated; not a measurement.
{"formula": "Ce2CmN3", "space_group": "Immm", "property": "electric field gradients and quadrupole couplings", "method": {"name": "r²SCAN", "program": "dft", "known_error": "In our tests on 74 crystals, none a known magnet or with a U, 83 quadrupole couplings lay typically 10% from the measured ones, but small ones can be far off, and in four salts with nearly degenerate d orbitals Fe's Mössbauer splittings were mostly 1.6 to 3 times too large."}, "notes": ["The gradients are for atoms at rest. Vzz is the tensor's principal value of largest size. A coupling is the size of eQVzz/h, for the isotope's tabulated quadrupole moment Q (Stone, IAEA, INDC(NDS)-0833, 2021). A site's number counts its element's sites in the structure's order.", "Spin–orbit coupling is left out, which can move the gradients at and beside Ce and Cm. In our tests it moved some heavy elements' by next to nothing, and Bi's in Bi₂Se₃ by over half.", "The gradients are those of the magnetic state, whose order, uneven filling of the orbitals or slight distortion can give a site a gradient or an asymmetry that the structure's symmetry forbids. Where it makes a site's atoms differ, the largest is given. An NQR line leaves out the hyperfine field of that order, which would split it.", "The remaining notes are on the crystal's structure and ground state.", "Nearly all the compounds of Cm from which the hull is built are copies of like elements' compounds, so a missing competing phase is likelier than usual.", "r²SCAN leaves the 4f electron of trivalent Ce at the Fermi level, which can make an insulator a metal. A partly filled 4f shell has several states in r²SCAN, and a calculation can end in one that is up to 0.1 eV per atom above the lowest.", "r²SCAN can give a metal moments that are too large, or that the real one lacks, and can choose the wrong order."], "caution": "The crystal's structure or ground state is in some doubt; see the notes after the results.", "values": {"sites": {"Ce": {"Vzz_1e21_V_per_m2": null}, "Cm": {"Vzz_1e21_V_per_m2": null}, "N1": {"Vzz_1e21_V_per_m2": 0.93, "asymmetry": 0.12, "Vzz_axis": "along b (towards a neighbouring Cm)", "isotope": "14N", "quadrupole_coupling_size_MHz": 0.462, "highest_NQR_line_MHz": 0.36}, "N2": {"Vzz_1e21_V_per_m2": -0.34, "asymmetry": 0.63, "Vzz_axis": "along b (towards a neighbouring Ce)", "isotope": "14N", "quadrupole_coupling_size_MHz": 0.166, "highest_NQR_line_MHz": 0.151}}}, "structure": {"cell": {"a": 3.575, "b": 5.072, "c": 10.746}, "sites": [["Ce", "4i", 0, 0, 0.3334], ["Cm", "2a", 0, 0, 0], ["N", "2d", 0.5, 0, 0.5], ["N", "4j", 0.5, 0, 0.1681]], "relaxed_in": "r²SCAN", "starting_structure": "a guess, made by putting other elements into another crystal's structure, with its cell estimated from like compounds, by learned potentials and a fit to DFT's volumes"}, "ground_state": {"method": "r²SCAN", "program": "dft", "energy_above_hull_meV_per_atom": 4, "magnetic_order": "antiferromagnetic", "kind_of_order_is_decided_in_this_method": false}, "notes_on_the_results": {"notes": ["In 10²¹ V/m², Vzz comes out as +0.63 (asymmetry 0.59) at Ce and −1.45 (asymmetry 0.40) at Cm. That isn't given as a value, since the f shell may be partly filled, and this calculation can't be relied on for which of its orbitals are filled.", "By Löwdin's projections, N1's p orbital along the axis of Vzz holds 1.36 electrons, and the two across it 1.37 each on average; N2's p orbital along the axis of Vzz holds 1.37 electrons, and the two across it 1.36 each on average. These counts move charge from anions to cations, so they compare only between sites with like neighbours, and to about 0.03 electron. In our tests an imbalance of under 0.2 electron followed the gradient poorly.", "The remaining notes are on the crystal's structure and ground state.", "The magnetic order is undecided, since the lowest states are too close to rank with confidence."]}, "run_times": {"this_property": ["r²SCAN single point with electric field gradients, 2 runs (12 atoms, spin-polarised): 86 s (525 k-points) and 5.6 min (972 k-points) on 16 vCPUs (Intel Xeon).", "r²SCAN single point (12 atoms, 512 k-points, spin-polarised): 78 s on 16 vCPUs (Intel Xeon).", "Together these used 2.2 vCPU-hours."]}}